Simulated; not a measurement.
{"formula": "Mn7V5O16", "space_group": "P2_1/c", "property": "altermagnetism and spin splitting", "method": {"name": "r²SCAN+U (U = 1.7 eV on Mn and 1 eV on V)", "program": "dft", "known_error": "Its classing of a given order agreed with a second analysis for all 137 antiferromagnets in our tests, and r²SCAN overstated the largest splitting by 40% in the one metal that we set against photoemission (Yang et al., arXiv:2405.12575)."}, "notes": ["These values belong to the calculated collinear order, which may well not be the real one, and another order would have others.", "The remaining notes are on the crystal's structure and ground state.", "The crystal's structure is within 0.1 Å of space group Pnnm.", "In our tests on oxides, the gap in r²SCAN with a U missed measured ones by 0.5 eV on average, and was about as often too wide as too narrow.", "r²SCAN+U can choose the wrong magnetic order, or give one to a crystal that really has none.", "With a U, an order of the d orbitals can distort a crystal far more than it really does."], "structure": {"cell": {"a": 5.964, "b": 11.833, "c": 10.667, "beta": 123.81}, "sites": [["Mn", "2a", 0, 0, 0], ["Mn", "4e", 0.0051, 0.2491, 0.0022], ["Mn", "4e", 0.3819, 0.6279, 0.8817], ["Mn", "4e", 0.3827, 0.1244, 0.8813], ["V", "2c", 0, 0, 0.5], ["V", "4e", 0.0091, 0.1246, 0.2544], ["V", "4e", 0.4935, 0.6243, 0.2454], ["O", "4e", 0.2022, 0.6223, 0.4841], ["O", "4e", 0.2091, 0.1315, 0.4843], ["O", "4e", 0.2278, 0.5082, 0.2302], ["O", "4e", 0.23, 0.6277, 0.0119], ["O", "4e", 0.2444, 0.1233, 0.0209], ["O", "4e", 0.2445, 0.7338, 0.248], ["O", "4e", 0.2545, 0.0122, 0.2516], ["O", "4e", 0.2537, 0.236, 0.2503]], "relaxed_in": "r²SCAN+U (U = 1.7 eV on Mn and 1 eV on V)", "starting_structure": "a calculated one from the Materials Project"}, "values": {"is_altermagnet": true, "largest_spin_moment_within_a_sphere_μB": 4.01, "wave_type": "d", "mean_splitting_in_the_top_1_eV_of_filled_states_eV": 0.008, "mean_splitting_in_the_bottom_1_eV_of_empty_states_eV": 0.007, "largest_splitting_in_those_filled_states_eV": 0.057, "is_clearly_below_other_sorts_of_order": false, "best_other_order_less_best_altermagnet_meV_per_magnetic_atom": null}, "ground_state": {"method": "r²SCAN+U", "program": "dft", "energy_above_hull_meV_per_atom": 12, "magnetic_order": "antiferromagnetic"}, "notes_on_the_results": {"notes": ["In the calculated order, spins are parallel out to 2.95 Å, and opposed in all of the V2–V3 pairs at 2.97 Å and in all of the Mn2–V1 pairs at 2.97 Å. An element's sites are numbered as they come in the structure. The real crystal's pattern can be another.", "It is an altermagnet, of d-wave type. No translation or inversion takes one spin's atoms to the other's, but a twofold screw rotation does. So the two spins' bands are split, with a sign that changes across two surfaces through Γ. Of the orders that were searched, the best that isn't an altermagnet came out no higher than it. That compares the best order of each sort on the structure and k-points of the search's rougher runs, and so leaves out what each gains by relaxing. An order that alternates from cell to cell is no altermagnet. For each of the 7 distinct ways to double the cell, the one that is most like this order was also run, with no atom moved from this order's own relaxed structure. The lowest of those, which alternates across the (010) planes, lies 2.3 meV per Mn or V atom higher.", "The splittings leave out spin–orbit coupling, and are between each band and the same band of the other spin at its k-point. A mean splitting is over a mesh of 251 k-points that is skewed to keep off the planes where symmetry allows no splitting. The largest splitting found in the top 1 eV of the filled states is 0.057 eV, between −0.81 and −0.76 eV from the valence top, at a point near k = (0.31, 0.18, −0.41). Bands are paired in order of energy, which understates a splitting where they cross. Here k is in the reciprocal axes of the conventional cell.", "Its class and wave type belong to the distorted crystal, and can be others in space group Pnnm, with which the relaxation began.", "The remaining notes are on the crystal's structure and ground state.", "The crystal's relaxation began in space group Pnnm with 56 atoms in the primitive cell, and didn't keep that symmetry.", "Against the structure on which the magnetic orders were first compared, the lowest one's relaxation shifts atoms by up to 0.08 Å."]}, "run_times": {"this_property": ["r²SCAN+U single point with band energies (56 atoms, 80 k-points, bands at 125 k-points, spin-polarised): 4.4 min on 16 vCPUs (Intel Xeon).", "r²SCAN+U single point, 8 runs (spin-polarised): from 80 s (56 atoms, 32 k-points) to 11 min (112 atoms, 16 k-points) on 16 vCPUs (Intel Xeon), summing to 54 min.", "Together these used 16 vCPU-hours."]}}